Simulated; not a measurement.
{"formula": "Sr3Ta6Si4O26", "space_group": "P-62m", "property": "electronic permittivity and Born charges", "method": {"name": "HSE06 perturbation theory, with the ions held, on the structure from r²SCAN", "program": "dft", "known_error": "In our tests of HSE06 on 19 crystals without moments, the electronic permittivity was typically 2% from the measured one, and at worst 35% too low."}, "notes": ["Those differ slightly, which adds to the error of any difference between the runs, and can by itself fail a check.", "The indices and the reflectance, at normal incidence, hold well below the gap and above the vibrations, and the polarisability is by Clausius and Mossotti's relation. A single permittivity is a mean over directions, and the single index and the reflectance follow from the mean electronic permittivity. The principal indices are listed lowest first, and the birefringence is their spread.", "Tensors have x along a and y in the plane of a and b, and a Born tensor is that of the atom at its site's listed position, with a row for each direction of the field. An element's sites are numbered in the structure's order.", "The structure's stability wasn't tested in HSE06.", "The values leave out spin–orbit coupling.", "The remaining notes are on the crystal's structure and ground state.", "In a wide-gap oxide of Ti, V, Nb, Ta, Mo or W, the gap in r²SCAN is typically 0 to 15% below the measured edge of absorption, by our tests."], "caution": "Some of these results are doubtful; see the notes after them.", "values": {"electronic_permittivity": 3.56, "refractive_index": 1.89, "principal_refractive_indices": [1.84, 1.84, 1.979], "birefringence": 0.138, "reflectance_below_the_gap": 0.094, "electronic_polarisability_Å3_per_formula_unit": 58.0, "electronic_permittivity_tensor": [[3.39, 0, 0], [0, 3.39, 0], [0, 0, 3.91]], "born_charges_e": [{"site": "Sr", "mean": 2.58, "tensor": [[3.12, 0, 0], [0, 2.24, 0], [0, 0, 2.37]]}, {"site": "Ta", "mean": 7.16, "tensor": [[6.8, 0, 0.63], [0, 5.9, 0], [-1.07, 0, 8.76]]}, {"site": "Si", "mean": 3.84, "tensor": [[4.02, 0.44, 0], [-0.44, 4.02, 0], [0, 0, 3.48]]}, {"site": "O1", "mean": -1.99, "tensor": [[-1.28, -0.13, 0], [0.13, -1.28, 0], [0, 0, -3.4]]}, {"site": "O2", "mean": -3.01, "tensor": [[-1.29, 0, 0], [0, -1.36, 0], [0, 0, -6.39]]}, {"site": "O3", "mean": -3.04, "tensor": [[-1.25, 0, 0], [0, -0.98, 0], [0, 0, -6.88]]}, {"site": "O4", "mean": -2.52, "tensor": [[-1.46, 0, 0.17], [0, -4.69, 0], [0.07, 0, -1.42]]}, {"site": "O5", "mean": -2.4, "tensor": [[-3.83, 0.54, -0.08], [0.86, -1.81, -0.11], [-0.2, -0.01, -1.54]]}]}, "structure": {"cell": {"a": 8.932, "c": 7.633}, "sites": [["Sr", "3f", 0.3993, 0, 0], ["Ta", "6i", 0.7616, 0, 0.255], ["Si", "4h", "1/3", "2/3", 0.2891], ["O", "2d", "1/3", "2/3", 0.5], ["O", "3f", 0.7848, 0, 0], ["O", "3g", 0.713, 0, 0.5], ["O", "6i", 0.187, 0, 0.2713], ["O", "12l", 0.1774, 0.6868, 0.2061]], "relaxed_in": "r²SCAN", "starting_structure": "a measured one from the Crystallography Open Database"}, "ground_state": {"method": "r²SCAN", "program": "dft", "energy_above_hull_meV_per_atom": 5, "magnetic_order": "none"}, "notes_on_the_results": {"notes": ["The field's k-mesh was a little too coarse. So HSE06's response is corrected by two thirds of the change that r²SCAN shows from that mesh to a converged one, since HSE06's electronic permittivity changed by about that share in our tests. Uncorrected, the mean electronic permittivity is 3.54."]}, "run_times": {"this_property": ["HSE06 single point (39 atoms, 2×2×2 k-mesh): 16 s on 16 vCPUs (AMD EPYC).", "HSE06 DFPT permittivity and Born charges with their ground state (39 atoms, 2×2×2 k-mesh): 7.6 min on 32 vCPUs (AMD EPYC).", "r²SCAN DFPT permittivity and Born charges with their ground state (39 atoms, 2×2×2 k-mesh): 1.9 min on 16 vCPUs (AMD EPYC).", "r²SCAN DFPT permittivity and Born charges with their ground state (39 atoms, 3×3×3 k-mesh, further k-points of its own for the field's response): 52 s on 16 vCPUs (AMD EPYC).", "Together these used 4.9 vCPU-hours."]}}